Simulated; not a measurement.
{"material": "I4/m Nb₅Te₄(100) on P6/mmm LaGa₂(0001)", "family": "joints between two conductors", "design": {"substrate": "LaGa2", "film": "Nb5Te4", "fit": 1}, "method": "One abrupt interface between two stoichiometric slabs in vacuum, at 0 K, with the film strained to the substrate. Indices are on the axes of each space group's standard setting. Each crystal was relaxed beforehand in r²SCAN+rVV10 in VASP. The learned potential PET-MAD ranked its faces and endings, and with D3 chose the arrangement, and but for magnetic metals and some other magnets set the film's thinning and inner displacements and each slab's far face, which DFT holds as they are. r²SCAN+rVV10 in our DFT code (PAW, 480 eV, dipole correction) relaxed up to 6 Å on each side of the interface, and the same atoms of each slab alone, for up to three pairs of endings. The values are those of the pair with the highest work of separation less the cost of its two cuts, which is the potential's less what the bare slabs gain in DFT.", "check_against_measurements": {"summary": "The works were compared with published values for 30 pairs. The 6 pairs of solid elements, whose values rest on estimated surface energies, were 0.27 J/m² off (root mean square), but the 24 of a metal on a carbide, nitride or boride, mostly measured as liquid drops and then raised by 28% (the median by which the solid metals' calculated surface energies exceed their liquids' measured surface tensions), were 1.3 J/m² too high on average, and their differences hardly beat predicting none (1.15 against 1.26 J/m²). The work functions of 41 faces, nearly all of elements, were 0.31 eV off, and 0.11 eV too low on average. Works between other compounds, and the distance, are unchecked. About a fifth of the library was added after this comparison: most of its magnets, ordered alloys and semimetals, every crystal of over 24 atoms, and those with Pr, Nd or a noble gas.", "properties": {"work of separation": {"bar": "missed, with an error in a change of 1.18 J/m², against a bar of 0.45 and 1.44 for predicting no change", "least_change_taken_as_resolved": "1.45 J/m²"}, "contact potential": {"bar": "missed, with an error in a change of 0.41 eV, against a bar of 0.30 and 0.82 for predicting no change", "least_change_taken_as_resolved": "0.45 eV"}}}, "warnings": ["Nothing tests how far the two crystals would react in time, or whether this interface could be grown. Other faces, endings or oxygen contents can give very different values."], "caution": "Some of these results are doubtful; see the notes after them.", "substrate": {"formula": "LaGa2", "space_group": "P6/mmm", "lattice_lengths_A": [4.283, 4.283, 4.457], "face": "(0001)", "cells_in_the_ending": 1, "outer_planes_before_relaxing": "La, Ga₂ at 2.2 Å", "on_the_relaxed_bare_face": "each element's outermost atom lies at a depth of 0.0 Å for La and 1.9 Å for Ga", "bare_work_function_eV": 3.43}, "film": {"formula": "Nb5Te4", "space_group": "I4/m", "lattice_lengths_A": [10.336, 10.336, 3.685], "face": "(100)", "cells_in_the_ending": 1, "outer_planes_before_relaxing": "Te, Nb at 1.0 Å, Nb at 1.7 Å, Te at 2.3 Å", "on_the_relaxed_bare_face": "each element's outermost atom lies at a depth of 0.0 Å for Te and 1.6 Å for Nb", "note": "The lattice lengths are the unstrained crystal's, and the bare levels the strained film's.", "bare_work_function_eV": 4.04}, "fit": "2 cells of Nb₅Te₄(100) on 5 of LaGa₂(0001), with [001] along [1-100], in 79.4 Å² and 99 atoms; the film is strained by +3.6% and +0.7% in the plane and −2.9% along its normal", "values": {"work_of_separation_J_per_m2": 1.45, "shortest_distance_across_A": 3.06, "contact_potential_eV": 0.62}, "standard_errors": {}, "definitions": {"work_of_separation_J_per_m2": "The energy to part the interface into two relaxed slabs, with the film still strained.", "shortest_distance_across_A": "The shortest distance between an atom of the substrate and one of the film.", "contact_potential_eV": "The film's work function less the substrate's, on the bare faces that join."}, "search": ["the learned potential PET-MAD, with D3's dispersion, relaxed 32 placings of 2 pairs of endings, and has a work of separation of 1.44 J/m² for this one", "LaGa₂ ends, before relaxing and in one cell of its face, in La, Ga₂ at 2.2 Å", "Nb₅Te₄ ends, before relaxing and in one cell of its face, in Te, Nb at 1.0 Å, Nb at 1.7 Å, Te at 2.3 Å"], "other_endings": ["in the same DFT with LaGa₂ ending in Ga₂, La at 2.2 Å, which ranks 0.96 J/m² behind: contact potential −0.30 eV and work of separation 0.51 J/m², with a bare work function of 4.34 eV for LaGa₂ and Te–Ga nearest across (its joined cell's furthest atom, of Ga, moved 0.60 Å)"], "bonding": "shortest distance across 3.06 Å (Te–La, the film's atom first); contacts within 1.17 times their covalent radii and 0.7 Å of both atoms' shortest: Te–La 8.8 per nm² at 3.06–3.76 Å, Nb–La 5.0 per nm² at 3.18–3.56 Å", "structure": {"cell_A": [[0.0, 7.419, 0.0], [-10.708, -3.709, 0.0], [0.0, 0.0, 43.2]], "symbols": "Ga Ga La Ga Ga La Ga Ga La Ga Ga La Ga Ga La Ga Ga La Ga Ga La Ga Ga La Ga Ga La Ga Ga La Ga Ga La Ga Ga La Ga Ga La Ga Ga La Ga Ga La Te Nb Nb Te Nb Te Nb Nb Te Te Nb Nb Te Nb Te Nb Nb Te Te Nb Nb Te Nb Te Nb Nb Te Te Nb Nb Te Nb Te Nb Nb Te Te Nb Nb Te Nb Te Nb Nb Te Te Nb Nb Te Nb Te Nb Nb Te", "substrate_atoms": 45, "positions_from_the_learned_potential_A": [[-8.56, 2.46, 7.28], [-6.42, 1.23, 7.28], [-8.56, -0.0, 9.18], [-8.57, 2.47, 11.35], [-6.42, 1.24, 11.35], [-8.55, -0.0, 13.54], [-8.55, 2.48, 15.55], [-6.41, 1.26, 16.0], [-8.58, 0.06, 17.85], [-4.28, 2.46, 7.28], [-2.14, 1.23, 7.28], [-4.28, -0.0, 9.18], [-4.28, 2.47, 11.35], [-2.14, 1.24, 11.35], [-4.3, 0.01, 13.53], [-4.3, 2.47, 15.58], [-2.15, 1.21, 15.86], [-4.17, -0.05, 17.96], [-6.42, -1.25, 7.28], [-4.28, 4.94, 7.28], [-6.42, 3.71, 9.18], [-6.42, -1.24, 11.35], [-4.28, 4.95, 11.35], [-6.43, 3.73, 13.53], [-6.44, -1.2, 15.7], [-4.3, 5.0, 15.83], [-6.3, 3.77, 17.81], [-10.71, -1.25, 7.28], [-8.56, -2.48, 7.28], [-10.7, 3.71, 9.18], [-10.71, -1.24, 11.35], [-8.57, -2.47, 11.35], [-10.68, 3.71, 13.54], [-10.7, -1.25, 15.57], [-8.57, -2.49, 16.01], [-0.08, 7.35, 17.93], [-2.14, 6.17, 7.28], [-10.71, 1.23, 7.28], [-2.14, 3.71, 9.18], [-2.14, 6.18, 11.35], [-0.0, 4.95, 11.35], [-2.13, 3.71, 13.5], [-2.14, 6.18, 15.54], [-10.7, 1.22, 15.9], [-2.27, 3.69, 17.66], [-2.1, 2.77, 35.92], [-0.45, 0.91, 34.37], [-2.94, 4.62, 33.83], [-9.17, 2.77, 33.34], [-1.26, 6.48, 32.42], [-4.24, 2.77, 32.05], [-9.99, -2.79, 31.31], [-2.51, 4.63, 30.68], [-7.28, 4.6, 30.5], [-0.62, 6.49, 29.61], [-5.44, 2.75, 29.41], [-8.61, -0.99, 28.77], [-3.66, 4.61, 28.16], [-6.63, 4.62, 27.53], [-9.6, -2.82, 26.89], [-4.65, 2.79, 26.3], [-7.82, -0.95, 25.65], [-1.99, 2.77, 25.49], [-5.96, 4.61, 24.55], [-0.12, 1.04, 24.37], [-3.26, 4.52, 23.64], [-9.09, 2.74, 23.31], [-1.24, 2.83, 22.49], [-4.21, -0.9, 21.72], [-10.19, -3.12, 21.35], [-2.04, 5.02, 20.56], [-0.2, 2.71, 19.67], [-2.1, 6.48, 35.92], [-0.45, 4.62, 34.37], [-2.94, 0.91, 33.83], [-9.17, -0.94, 33.34], [-1.26, 2.77, 32.42], [-4.24, -0.94, 32.05], [-9.99, 0.92, 31.31], [-2.51, 0.92, 30.68], [-7.28, 0.89, 30.5], [-0.62, 2.78, 29.61], [-5.44, -0.96, 29.41], [-8.61, 2.72, 28.77], [-3.66, 0.9, 28.16], [-6.63, 0.91, 27.53], [-9.6, 0.89, 26.89], [-4.65, -0.92, 26.3], [-7.82, 2.76, 25.65], [-1.97, 6.49, 25.43], [-5.94, 0.93, 24.54], [-0.11, 4.48, 24.4], [-3.24, 1.07, 23.59], [-8.97, -0.96, 22.96], [-1.34, 6.42, 22.64], [-3.97, 2.85, 21.32], [-10.14, 1.17, 21.31], [-2.07, 0.69, 20.63], [-8.3, 2.62, 19.79]], "relaxed_positions_A": [[-8.56, 2.46, 7.28], [-6.42, 1.23, 7.28], [-8.56, -0.0, 9.18], [-8.57, 2.47, 11.35], [-6.42, 1.24, 11.35], [-8.56, -0.01, 13.58], [-8.55, 2.48, 15.58], [-6.41, 1.27, 16.03], [-8.6, 0.06, 17.94], [-4.28, 2.46, 7.28], [-2.14, 1.23, 7.28], [-4.28, -0.0, 9.18], [-4.28, 2.47, 11.35], [-2.14, 1.24, 11.35], [-4.29, 0.02, 13.57], [-4.3, 2.48, 15.68], [-2.16, 1.21, 15.89], [-4.2, 0.0, 18.14], [-6.42, -1.25, 7.28], [-4.28, 4.94, 7.28], [-6.42, 3.71, 9.18], [-6.42, -1.24, 11.35], [-4.28, 4.95, 11.35], [-6.41, 3.73, 13.58], [-6.44, -1.2, 15.72], [-4.29, 5.02, 15.92], [-6.33, 3.78, 17.9], [-10.71, -1.25, 7.28], [-8.56, -2.48, 7.28], [-10.7, 3.71, 9.18], [-10.71, -1.24, 11.35], [-8.57, -2.47, 11.35], [-10.7, 3.71, 13.57], [-10.71, -1.26, 15.62], [-8.56, -2.48, 16.0], [-0.06, 7.35, 18.0], [-2.14, 6.17, 7.28], [-10.71, 1.23, 7.28], [-2.14, 3.71, 9.18], [-2.14, 6.18, 11.35], [0.0, 4.95, 11.35], [-2.14, 3.71, 13.55], [-2.13, 6.18, 15.6], [-10.7, 1.22, 15.95], [-2.28, 3.68, 17.8], [-2.11, 2.72, 36.04], [-0.46, 0.87, 34.5], [-2.96, 4.58, 33.95], [-9.18, 2.73, 33.47], [-1.27, 6.44, 32.54], [-4.26, 2.72, 32.18], [-10.0, -2.83, 31.44], [-2.53, 4.58, 30.81], [-7.3, 4.55, 30.62], [-0.64, 6.45, 29.73], [-5.45, 2.71, 29.54], [-8.63, -1.03, 28.9], [-3.67, 4.57, 28.29], [-6.64, 4.57, 27.66], [-9.61, -2.86, 27.02], [-4.66, 2.74, 26.42], [-7.83, -1.0, 25.78], [-2.04, 2.72, 25.58], [-5.95, 4.56, 24.65], [-0.1, 1.05, 24.49], [-3.27, 4.42, 23.66], [-9.12, 2.7, 23.45], [-1.25, 2.73, 22.55], [-4.22, -0.96, 21.78], [-10.23, -3.2, 21.47], [-2.02, 4.95, 20.7], [-0.17, 2.66, 19.78], [-2.11, 6.43, 36.04], [-0.46, 4.58, 34.5], [-2.96, 0.87, 33.95], [-9.18, -0.98, 33.47], [-1.27, 2.73, 32.54], [-4.26, -0.98, 32.18], [-10.0, 0.88, 31.44], [-2.53, 0.88, 30.81], [-7.3, 0.84, 30.62], [-0.64, 2.74, 29.73], [-5.45, -1.0, 29.54], [-8.63, 2.68, 28.9], [-3.67, 0.86, 28.29], [-6.64, 0.86, 27.66], [-9.61, 0.85, 27.02], [-4.66, -0.97, 26.42], [-7.83, 2.71, 25.78], [-2.02, 6.43, 25.52], [-5.94, 0.89, 24.65], [-0.1, 4.37, 24.52], [-3.26, 1.04, 23.66], [-8.94, -1.0, 23.06], [-1.35, 6.4, 22.76], [-3.93, 2.75, 21.21], [-10.19, 1.17, 21.43], [-2.02, 0.55, 20.66], [-8.28, 2.56, 19.91]], "largest_force_eV_per_A": 0.017}, "notes_on_the_results": {"warnings": ["The joined cell has rearranged, moving an atom of Te in Nb₅Te₄ by 3.1 Å, and another search could end elsewhere.", "The crystals have begun to react or mix, and the values include that. These atoms have lost at least half of their shortest bonds to their own crystal, and are bonded to the other: 1 Te of Nb₅Te₄ (from Nb to La)."]}, "run_times": ["structure search with the learned potential PET-MAD and D3 (99 atoms): 152 s on 16 vCPUs (Intel Xeon).", "r²SCAN+rVV10 relaxation of a slab in our DFT code, 2 runs (54 to 99 atoms): 196 to 624 s each on 16 vCPUs (Intel Xeon).", "r²SCAN+rVV10 single point of a slab in our DFT code (99 atoms): 296 s on 60 vCPUs (Intel Xeon).", "r²SCAN+rVV10 relaxation of a slab in our DFT code, 3 runs (45 to 99 atoms): 316 to 3,163 s each on 16 vCPUs (Intel Xeon).", "r²SCAN+rVV10 single point of a slab in our DFT code, 2 runs (45 atoms): 227 to 413 s each on 16 vCPUs (AMD EPYC, Intel Xeon).", "r²SCAN+rVV10 single point of a slab in our DFT code (54 atoms): 175 s on 16 vCPUs (AMD EPYC).", "r²SCAN+rVV10 single point of a slab in our DFT code (99 atoms): 846 s on 60 vCPUs (Intel Xeon)."]}